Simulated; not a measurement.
{"material": "Pm-3m NbIr₃(111) on P-6m2 MoP(0001)", "family": "joints between two conductors", "design": {"substrate": "MoP", "film": "NbIr3", "fit": 1}, "method": "One abrupt interface between two stoichiometric slabs in vacuum, at 0 K, with the film strained to the substrate. Indices are on the axes of each space group's standard setting. Each crystal was relaxed beforehand in r²SCAN+rVV10 in VASP. The learned potential PET-MAD ranked its faces and endings, and with D3 chose the arrangement, and but for magnetic metals and some other magnets set the film's thinning and inner displacements and each slab's far face, which DFT holds as they are. r²SCAN+rVV10 in our DFT code (PAW, 480 eV, dipole correction) relaxed up to 6 Å on each side of the interface, and the same atoms of each slab alone, for up to three pairs of endings. The values are those of the pair with the highest work of separation less the cost of its two cuts, which is the potential's less what the bare slabs gain in DFT.", "check_against_measurements": {"summary": "The works were compared with published values for 30 pairs. The 6 pairs of solid elements, whose values rest on estimated surface energies, were 0.27 J/m² off (root mean square), but the 24 of a metal on a carbide, nitride or boride, mostly measured as liquid drops and then raised by 28% (the median by which the solid metals' calculated surface energies exceed their liquids' measured surface tensions), were 1.3 J/m² too high on average, and their differences hardly beat predicting none (1.15 against 1.26 J/m²). The work functions of 41 faces, nearly all of elements, were 0.31 eV off, and 0.11 eV too low on average. Works between other compounds, and the distance, are unchecked. About a fifth of the library was added after this comparison: most of its magnets, ordered alloys and semimetals, every crystal of over 24 atoms, and those with Pr, Nd or a noble gas.", "properties": {"work of separation": {"bar": "missed, with an error in a change of 1.18 J/m², against a bar of 0.45 and 1.44 for predicting no change", "least_change_taken_as_resolved": "1.45 J/m²"}, "contact potential": {"bar": "missed, with an error in a change of 0.41 eV, against a bar of 0.30 and 0.82 for predicting no change", "least_change_taken_as_resolved": "0.45 eV"}}}, "warnings": ["Nothing tests how far the two crystals would react in time, or whether this interface could be grown. Other faces, endings or oxygen contents can give very different values."], "substrate": {"formula": "MoP", "space_group": "P-6m2", "lattice_lengths_A": [3.229, 3.229, 3.18], "face": "(0001)", "cells_in_the_ending": 1, "outer_planes_before_relaxing": "Mo, P at 1.6 Å", "on_the_relaxed_bare_face": "each element's outermost atom lies at a depth of 0.0 Å for Mo and 1.4 Å for P", "bare_work_function_eV": 4.23}, "film": {"formula": "NbIr3", "space_group": "Pm-3m", "lattice_lengths_A": [3.888, 3.888, 3.888], "face": "(111)", "cells_in_the_ending": 1, "outer_planes_before_relaxing": "NbIr₃, NbIr₃ at 2.2 Å", "on_the_relaxed_bare_face": "each element's outermost atom lies at a depth of 0.0 Å for Ir and 0.0 Å for Nb", "note": "The lattice lengths are the unstrained crystal's, and the bare levels the strained film's.", "bare_work_function_eV": 5.3}, "fit": "1 cell of NbIr₃(111) on 3 of MoP(0001), with [1-10] along [1-100], in 27.1 Å² and 48 atoms; the film is strained by +1.7% and +1.7% in the plane and −0.6% along its normal", "values": {"work_of_separation_J_per_m2": 5.56, "shortest_distance_across_A": 2.46, "contact_potential_eV": 1.07}, "standard_errors": {}, "definitions": {"work_of_separation_J_per_m2": "The energy to part the interface into two relaxed slabs, with the film still strained.", "shortest_distance_across_A": "The shortest distance between an atom of the substrate and one of the film.", "contact_potential_eV": "The film's work function less the substrate's, on the bare faces that join."}, "search": ["the learned potential PET-MAD, with D3's dispersion, relaxed 32 placings of 2 pairs of endings, and has a work of separation of 5.71 J/m² for this one", "MoP ends, before relaxing and in one cell of its face, in Mo, P at 1.6 Å", "NbIr₃ ends, before relaxing and in one cell of its face, in NbIr₃, NbIr₃ at 2.2 Å"], "other_endings": ["in the same DFT with MoP ending in P, Mo at 1.6 Å, which ranks 0.90 J/m² behind: contact potential −0.48 eV and work of separation 4.67 J/m², with a bare work function of 5.78 eV for MoP and Ir–P nearest across (its joined cell's furthest atom, of P, moved 0.14 Å)"], "bonding": "shortest distance across 2.46 Å (Ir–Mo, the film's atom first); contacts within 1.17 times their covalent radii and 0.7 Å of both atoms' shortest: Ir–Mo 25.8 per nm² at 2.46–3.06 Å, Nb–Mo 7.4 per nm² at 2.66–3.17 Å", "structure": {"cell_A": [[0.0, 5.593, 0.0], [-4.844, -2.797, 0.0], [0.0, 0.0, 38.4]], "symbols": "P Mo P Mo P Mo P Mo P Mo P Mo P Mo P Mo P Mo P Mo P Mo P Mo Nb Ir Ir Ir Nb Ir Ir Ir Nb Ir Ir Ir Nb Ir Ir Ir Nb Ir Ir Ir Nb Ir Ir Ir", "substrate_atoms": 24, "positions_from_the_learned_potential_A": [[-3.23, 1.86, 6.99], [-3.23, -0.0, 8.58], [-3.23, 1.86, 10.16], [-3.23, 0.0, 11.76], [-3.23, 1.87, 13.35], [-3.22, 0.01, 14.93], [-3.2, 1.9, 16.6], [-3.37, -0.0, 18.05], [-4.84, -0.93, 6.99], [-0.0, 5.59, 8.58], [-4.84, -0.93, 10.16], [0.0, 0.0, 11.76], [-4.84, -0.93, 13.35], [-0.0, 5.58, 14.93], [-4.84, -0.97, 16.49], [-0.06, -0.02, 18.07], [-1.61, 4.66, 6.99], [-1.62, 2.79, 8.58], [-1.61, 4.66, 10.16], [-1.61, 2.8, 11.76], [-1.62, -0.93, 13.35], [-1.62, 2.8, 14.94], [-1.65, -0.92, 16.57], [-1.43, 2.82, 18.13], [-3.96, 2.8, 31.41], [-1.52, 4.16, 31.41], [-1.52, 1.44, 31.41], [-4.01, 0.0, 31.41], [-0.74, 2.81, 29.3], [-3.16, 1.41, 29.25], [-3.16, -1.39, 29.26], [-0.73, 0.01, 29.25], [-2.35, 0.01, 27.01], [-4.77, -1.39, 27.01], [-4.77, 1.41, 27.01], [-2.35, 2.8, 27.01], [-3.95, 2.81, 24.82], [-1.54, 4.21, 24.79], [-1.54, 1.4, 24.79], [-3.97, 0.01, 24.8], [-0.79, 2.81, 22.52], [-3.18, 1.38, 22.58], [-3.18, -1.37, 22.58], [-0.7, 0.01, 22.57], [-2.2, 0.01, 20.42], [-4.72, -1.33, 20.27], [-4.71, 1.35, 20.29], [-2.47, 2.8, 20.38]], "relaxed_positions_A": [[-3.23, 1.86, 6.99], [-3.23, -0.0, 8.58], [-3.23, 1.86, 10.16], [-3.23, 0.0, 11.76], [-3.23, 1.87, 13.35], [-3.23, 0.01, 14.93], [-3.21, 1.9, 16.6], [-3.42, -0.02, 18.04], [-4.84, -0.93, 6.99], [-0.0, 5.59, 8.58], [-4.84, -0.93, 10.16], [0.0, 0.0, 11.76], [-4.85, -0.94, 13.34], [-0.0, 5.57, 14.93], [-4.86, -0.98, 16.46], [-0.05, -0.0, 18.08], [-1.61, 4.66, 6.99], [-1.62, 2.79, 8.58], [-1.61, 4.66, 10.16], [-1.61, 2.8, 11.76], [-1.62, -0.93, 13.35], [-1.62, 2.8, 14.94], [-1.66, -0.92, 16.6], [-1.44, 2.77, 18.13], [-3.94, 2.85, 31.42], [-1.5, 4.22, 31.42], [-1.49, 1.49, 31.42], [-3.99, 0.06, 31.42], [-0.72, 2.86, 29.31], [-3.13, 1.46, 29.26], [-3.14, -1.34, 29.27], [-0.7, 0.06, 29.26], [-2.32, 0.06, 27.02], [-4.75, -1.34, 27.02], [-4.75, 1.46, 27.02], [-2.32, 2.86, 27.02], [-3.94, 2.86, 24.83], [-1.51, 4.26, 24.79], [-1.51, 1.46, 24.79], [-3.94, 0.06, 24.8], [-0.74, 2.86, 22.52], [-3.13, 1.44, 22.58], [-3.14, -1.32, 22.59], [-0.66, 0.06, 22.58], [-2.21, 0.06, 20.41], [-4.68, -1.29, 20.28], [-4.65, 1.41, 20.29], [-2.38, 2.86, 20.4]], "largest_force_eV_per_A": 0.057}, "run_times": ["structure search with the learned potential PET-MAD and D3 (48 atoms): 130 s on 16 vCPUs (AMD EPYC).", "r²SCAN+rVV10 relaxation of a slab in our DFT code, 5 runs (24 to 48 atoms): 26 to 127 s each on 16 vCPUs (AMD EPYC, Intel Xeon).", "r²SCAN+rVV10 single point of a slab in our DFT code, 5 runs (24 to 48 atoms): 20 to 138 s each on 16 vCPUs (AMD EPYC, Intel Xeon)."]}